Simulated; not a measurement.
{"formula": "CdNpI6", "space_group": "P-31m", "property": "effective masses", "method": {"name": "r²SCAN+rVV10 without spin–orbit coupling or phonons, as the bare bands' conductivity masses, averaged over each edge's carriers at 300 K", "program": "The DFT code and BoltzTraP2 26.3.1"}, "notes": ["A carrier's mass is the harmonic mean over directions.", "The distance to the next band is the least at one k-point, among the states within 0.1 eV of the edge.", "The masses are averaged over magnetic domains.", "The moments are held in their order, which a real crystal may have lost at 300 K. Another order, even of nearly the same energy, can halve or double a heavy mass.", "In reality an actinide's 5f bands are much changed by spin–orbit coupling and by correlation, which are left out, so the figures for any edge that is made of them are only a rough guide.", "The remaining notes are on the crystal's structure and ground state.", "A partly filled 5f shell has several states in r²SCAN, and a calculation can end in one that is up to 0.1 eV per atom above the lowest, with another gap and another ranking of the magnetic orders.", "The ground state's moments on neptunium are the spins alone, without the orbital moments that spin–orbit coupling brings. The real moments on neptunium, and their order, may be quite different, or they may vanish.", "r²SCAN puts the filled 5f levels of neptunium too high and the empty ones too low, so the real gap may be much wider than r²SCAN's, as it was by 1.5 to 2 eV in our tests of three dioxides.", "r²SCAN+rVV10 can choose the wrong magnetic order, or give one to a crystal that really has none."], "caution": "Some of these results are doubtful; see the notes after them.", "values": {"electron_mass_mₑ": 8.9, "electron_masses_by_direction_mₑ": {"in the ab plane": 16, "along c": 4.8}, "electron_density_of_states_mass_mₑ": 8.4, "effective_density_of_conduction_states_at_300_K_per_cm3": 6.1e+20, "distance_to_the_next_conduction_band_of_its_spin_eV": 0.0, "hole_mass_mₑ": 3.1, "hole_masses_by_direction_mₑ": {"in the ab plane": 2.3, "along c": 10}, "hole_density_of_states_mass_mₑ": 4.0, "effective_density_of_valence_states_at_300_K_per_cm3": 2e+20, "distance_to_the_next_valence_band_of_its_spin_eV": 0.02}, "structure": {"cell": {"a": 7.296, "c": 7.168}, "sites": [["Cd", "1a", 0, 0, 0], ["Np", "1b", 0, 0, 0.5], ["I", "6k", 0.3295, 0, 0.2498]], "relaxed_in": "r²SCAN+rVV10", "starting_structure": "a calculated one from the Alexandria database"}, "ground_state": {"method": "r²SCAN+rVV10", "program": "dft", "energy_above_hull_meV_per_atom": 32, "magnetic_order": "antiferromagnetic"}, "notes_on_the_results": {"notes": ["The magnetic cell is twice as large as the crystal's primitive cell. That folds the bands, so the next band can be the same one, brought from another wavevector.", "The remaining notes are on the crystal's structure and ground state.", "The crystal's relaxation began in space group C2/m with 8 atoms in the primitive cell, and ended within 0.03 Å of the higher symmetry of space group P-31m."], "on_the_method": {"known_error": "We have no test on magnets or on bands as narrow as its electrons' and holes', whose masses depend strongly on the functional, and whose real carriers often hop as small polarons."}}, "run_times": {"this_property": ["r²SCAN+rVV10 single point with band energies, 7 runs (16 atoms, 80 k-points, spin-polarised): from 60 s (bands at 1 k-point) to 6.8 min (bands at 320 k-points) on 16 vCPUs, summing to 26 min.", "BoltzTraP2, band interpolation and Boltzmann transport (16 atoms, 24 bands, 594 irreducible k-points): 30 s on 4 vCPUs (AMD EPYC).", "Together these used 7.1 vCPU-hours."]}}